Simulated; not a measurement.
{"molecule": "AlMe2(OAc)", "what": "The cross section and rate for the ionisation of (acetato)dimethylaluminium by electrons, with its polarisability, in the gas", "formula": "C4H9AlO2", "ligands": {"Me": "methyl", "OAc": "acetato"}, "about": "Each species is calculated as one molecule in vacuum, in its lowest form found. Molecules are chosen to fill series, and some have never been made.", "series": ["The ions of MMe2(OAc), in the gas", "The ions of AlMe2X, in the gas", "The ions of AlMeₙ(OAc), in the gas", "The ions of AlMe₃₋ₙ(OAc)ₙ, in the gas"], "method": {"structure": "The lowest form found of the neutral, a singlet, from starts that the learned potential OrbMol-v2 proposed. It was relaxed in ωB97X-D3(BJ), in PySCF.", "cross_section": "The binary-encounter-Bethe (BEB) model of Kim and Rudd (Phys. Rev. A 50, 3954), a formula with no fitted constant, on the binding and kinetic energies of Hartree–Fock orbitals from PySCF 2.15.1. Those are in def2-TZVP. The level with the largest share (98%) of the orbital that ωB97X-D3(BJ)'s ion lacks is moved to ωB97M-V's vertical ionisation energy, as is any that lies above that, and the others keep Hartree–Fock's energies, which are often too deep. The rates depend strongly on those levels, so they're rougher than the peak. It's the total over all the ions that a collision gives, but leaves out excitation followed by autoionisation. Orbitals of like energies are listed together. Atoms beyond Ne have that basis uncontracted, and SBKJC core potentials, after Huo and Kim (Chem. Phys. Lett. 319, 576). Ionisation from those cores is left out.", "on_G₀W₀'s_levels": "The same sum, on ωB97X-D3(BJ)'s orbitals in that basis, with their binding energies from PySCF's G₀W₀ (density-fitted, by analytic continuation), and with no level moved. Each estimates a band of the photoelectron spectrum, without spin–orbit coupling, though beyond about 20 eV a real band often breaks up into satellites. Levels that DFT puts deeper than 40 eV only keep DFT's energies, and are marked so. A level's make-up is Löwdin's, in the free atoms' orbitals.", "dipole_and_polarisability": "ωB97M-V without its VV10 term, in PySCF, with all electrons in x2c-TZVPPall and diffuse functions. The polarisability is the electronic part alone, from the dipole in small static fields."}, "checks_against_measurements": ["On 13 measured peak cross sections of main-group molecules (etchants, CO2 and halides of Si, Ga, Ge and Sn), BEB on Hartree–Fock's levels is off by a mean of 1.54 Å² (20.6%), and it misses the limits that were set beforehand (20% in values, 50% in their differences, and 85% of those with the right sign). Its mean signed error is -9.8%, and its largest is 3.71 Å². Its differences between related molecules are 38% off, and 10 of the 11 that are clearly not zero have the right sign. On those 13, BEB on G₀W₀'s levels is off by 22.7%, and misses the limits too. On 7 more (alcohols, oxides of nitrogen and C2H2), which are too few to judge, the two are off by 12.5% and 20.6%, or 16.1% and 19.5% with a rough value for SiMe4.", "The rates, and the cross sections away from the peak, aren't checked.", "On 240 measured photoelectron bands up to 20 eV, of 50 small closed-shell molecules with no metal (matched in order), G₀W₀ is off by a mean of 0.24 eV (1.6%) and at most 1.0 eV, which passes the limit of 3% that was set beforehand. On 58 measured first bands of closed shells, many with heavy atoms, G₀W₀ is off by a mean of 0.15 eV (1.3%) and at most 0.5 eV, which passes the limit of 3% that was set beforehand. Radicals' aren't checked.", "On 16 measured polarisabilities (of hydrides, halides, three metallocenes and OsO4), ωB97M-V is off by a mean of 0.31 Å³ (3.6%), which passes the limit of 6% that was set beforehand, as do its trends. It had no case like this one, so this counts as unchecked."], "vertical_ionisation_energy_eV": {"ωB97M-V": 9.72, "PBE0-D3(BJ)": 9.47, "r²SCAN-D4": 9.32, "B2GP-PLYP-D3(BJ)": 9.68, "CCSD(T)": 9.86}, "Hartree–Fock_orbitals_[binding_eV,kinetic_eV,electrons]": [[10.5, 28.0, 2, "moved to the ionisation energy"], [12.0, 32.2, 2], [13.3, 60.0, 2], [13.8, 61.5, 2], [14.1, 26.3, 4], [14.3, 28.8, 2], [14.4, 24.2, 2], [15.0, 43.9, 2], [15.6, 33.8, 2], [16.0, 33.4, 2], [18.2, 38.6, 2], [19.1, 54.8, 2], [19.4, 49.0, 2], [21.5, 58.4, 2], [24.5, 31.8, 4], [28.3, 38.7, 2], [36.7, 77.2, 2], [40.3, 66.0, 2], [304.9, 435.9, 6], [310.6, 436.2, 2], [560.0, 794.4, 4]], "BEB_cross_section_Å²": {"10 eV": 0.042, "12 eV": 0.356, "15 eV": 1.35, "20 eV": 4.51, "30 eV": 9.5, "50 eV": 13.9, "70 eV": 15.0, "100 eV": 14.8, "200 eV": 12.0, "500 eV": 7.15, "1000 eV": 4.36}, "its_peak": {"eV": 79, "Å²": 15.1}, "BEB_rate_coefficient_for_Maxwellian_electrons_m³_per_s": {"kT = 2 eV": {"value": 2.4e-16, "with_the_methods'_highest_and_lowest_ionisation_energies": [2.3e-16, 2.9e-16]}, "kT = 3 eV": {"value": 2.2e-15, "with_the_methods'_highest_and_lowest_ionisation_energies": [2.1e-15, 2.4e-15]}, "kT = 5 eV": {"value": 1.6e-14, "with_the_methods'_highest_and_lowest_ionisation_energies": [1.6e-14, 1.7e-14]}, "kT = 10 eV": {"value": 9.3e-14, "with_the_methods'_highest_and_lowest_ionisation_energies": [9.2e-14, 9.5e-14]}}, "on_G₀W₀'s_levels": {"G₀W₀_levels_[binding_eV,kinetic_eV,electrons,make-up]": [[10.0, 28.8, 2, "77% C 2p"], [11.3, 37.1, 2, "57% C 2p, 24% O 2p"], [12.1, 65.3, 4, "96% O 2p"], [13.5, 26.4, 6, "58% C 2p, 37% H 1s"], [13.7, 24.5, 2, "59% C 2p, 35% H 1s"], [13.8, 41.4, 2, "41% C 2p, 34% O 2p"], [14.6, 34.8, 2, "46% C 2p, 28% H 1s"], [15.1, 35.0, 2, "49% C 2p, 31% H 1s"], [16.7, 37.4, 2, "49% C 2p, 38% O 2p"], [17.2, 53.4, 4, "55% O 2p, 24% C 2p"], [19.2, 55.8, 2, "36% O 2p"], [21.7, 32.6, 4, "51% C 2s, 38% H 1s"], [24.9, 39.3, 2, "48% C 2s, 23% H 1s"], [30.9, 78.5, 2, "68% O 2s, 26% C 2p"], [34.3, 66.1, 2, "51% O 2s, 23% C 2s"], [279.0, 435.5, 6, "99% C 1s", "DFT's"], [284.0, 435.5, 2, "99% C 1s", "DFT's"], [523.5, 793.8, 4, "100% O 1s", "DFT's"]], "BEB_cross_section_Å²": {"12 eV": 0.349, "15 eV": 1.82, "20 eV": 5.53, "30 eV": 11.1, "50 eV": 15.7, "70 eV": 16.8, "100 eV": 16.5, "200 eV": 13.3, "500 eV": 7.85, "1000 eV": 4.78}, "its_peak": {"eV": 76, "Å²": 16.9}, "BEB_rate_coefficient_for_Maxwellian_electrons_m³_per_s": {"kT = 2 eV": 2.8e-16, "kT = 3 eV": 2.6e-15, "kT = 5 eV": 1.9e-14, "kT = 10 eV": 1.1e-13}, "agreement": "Its first level, at 10.02 eV, is 3% above ωB97M-V's vertical ionisation energy. Its peak is 12% above that on Hartree–Fock's levels, and its rate at kT = 3 eV is 21% above theirs."}, "in_ωB97M-V": {"dipole_moment_D": 2.3, "mean_polarisability_Å³": 11.7}, "atoms_in_ωB97X-D3(BJ)_Å": "Al 0.000 0.000 0.000; C 0.321 -1.713 0.865; H 1.390 -1.852 1.102; H -0.229 -1.793 1.819; H 0.011 -2.564 0.235; C 0.404 1.741 0.770; H 1.478 1.839 1.002; H 0.136 2.569 0.093; H -0.141 1.900 1.717; O 0.348 -0.061 -1.890; C -0.916 -0.041 -2.066; C -1.528 -0.107 -3.430; O -1.633 0.007 -1.011; H -1.784 -1.159 -3.635; H -2.454 0.481 -3.457; H -0.815 0.238 -4.189", "run_times": ["ωB97X-D3(BJ) relaxations of a neutral species, with its vibrations, and its single points in four functionals and with spin–orbit coupling, and its ions at that structure, its Hartree–Fock orbitals and its dipole in small fields, in PySCF (16 atoms): 462 s on 8 vCPUs (AMD EPYC).", "ωB97X-D3(BJ) single points of a neutral and its cation, with the neutral's Hartree–Fock orbitals and G0W0 levels, in PySCF (16 atoms): 101 s on 4 vCPUs (Intel Xeon)."]}